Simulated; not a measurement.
{"formula": "SrCa2SnN", "space_group": "P4/mmm", "property": "electric field gradients and quadrupole couplings", "method": {"name": "r²SCAN+rVV10", "program": "dft", "known_error": "In our tests on 74 crystals, none a known magnet or with a U, 83 quadrupole couplings lay typically 10% from the measured ones, but small ones can be far off, and in four salts with nearly degenerate d orbitals Fe's Mössbauer splittings were mostly 1.6 to 3 times too large."}, "notes": ["The gradients are for atoms at rest. Vzz is the tensor's principal value of largest size. A coupling is the size of eQVzz/h, for the isotope's tabulated quadrupole moment Q (Stone, IAEA, INDC(NDS)-0833, 2021).", "Spin–orbit coupling is left out, which can move the gradients at and beside Sn. In our tests it moved some heavy elements' by next to nothing, and Bi's in Bi₂Se₃ by over half."], "caution": "Some of these results are doubtful; see the notes after them.", "structure": {"cell": {"a": 4.879, "c": 5.219}, "sites": [["Sr", "1a", 0, 0, 0], ["Ca", "2e", 0, 0.5, 0.5], ["Sn", "1c", 0.5, 0.5, 0], ["N", "1b", 0, 0, 0.5]], "relaxed_in": "r²SCAN+rVV10", "starting_structure": "a calculated one from the Alexandria database"}, "values": {"sites": {"Sr": {"Vzz_1e21_V_per_m2": -14.0, "asymmetry": 0.0, "isotope": "87Sr", "quadrupole_coupling_size_MHz": 104, "highest_NQR_line_MHz": 17.3}, "Ca": {"Vzz_1e21_V_per_m2": -8.92, "asymmetry": 0.05, "isotope": "43Ca", "quadrupole_coupling_size_MHz": 8.8, "highest_NQR_line_MHz": 1.88}, "Sn": {"Vzz_1e21_V_per_m2": -6.11, "asymmetry": 0.0}, "N": {"Vzz_1e21_V_per_m2": 0.26, "asymmetry": 0.0, "Vzz_axis": "along c (towards a neighbouring Sr)", "isotope": "14N", "quadrupole_coupling_size_MHz": 0.131, "highest_NQR_line_MHz": 0.098}}}, "ground_state": {"method": "r²SCAN+rVV10", "program": "dft", "energy_above_hull_meV_per_atom": 27, "magnetic_order": "ferromagnetic", "kind_of_order_is_decided_in_this_method": false}, "notes_on_the_results": {"notes": ["The run for the nuclei lost most of the crystal's weak moments, so its values aren't those of the magnetic state.", "At N, a coarser mesh of k-points changes the gradient by 14%.", "By Löwdin's projections, N's p orbital along the axis of Vzz holds 1.42 electrons, and the two across it 1.44 each on average. These counts move charge from anions to cations, so they compare only between sites with like neighbours, and to about 0.03 electron. In our tests an imbalance of under 0.2 electron followed the gradient poorly.", "At Sr, Ca and Sn, a coarser mesh of k-points may change the gradient by up to a quarter, or by 0.04 × 10²¹ V/m² where it is small.", "The remaining notes are on the crystal's structure and ground state.", "The magnetic order is undecided, since the lowest states are too close to rank with confidence. DFT often gives a metal weak moments that the real one lacks, so this one's may not be real."]}, "run_times": {"this_property": ["r²SCAN+rVV10 single point with electric field gradients, 2 runs (5 atoms, spin-polarised): 21 s (1,452 k-points) and 52 s (3,136 k-points) on 16 vCPUs (AMD EPYC).", "r²SCAN+rVV10 single point (5 atoms, 686 k-points, spin-polarised): 45 s on 4 vCPUs (AMD EPYC).", "Together these used 22 vCPU-minutes."]}}